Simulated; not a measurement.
{"reaction": "GeH3(NHMe) → GeH4 + HN=CH2", "what": "β-Hydride elimination from NHMe in (methylamino)germane, in the gas", "ligands": {"NHMe": "methylamido"}, "about": "Each species is calculated as one uncharged molecule in vacuum, in its lowest form found, whatever its form in a real solid, liquid or vapour. Molecules are chosen to fill series, and some have never been made.", "series": ["β-Hydride elimination from NHMe in MH3(NHMe), in the gas", "β-Hydride elimination from X in GeH3X, in the gas", "β-Hydride elimination from NHMe in Ge(NHMe)Z3, in the gas"], "method": {"program": "The DFT code, in Gaussian basis sets, with all electrons and scalar relativity (X2C).", "structures": "Shapes, conformers and spins were searched with the learned potential OrbMol-v2. The lowest few of each spin were then relaxed in PBE0-D3(BJ), which also gave the harmonic vibrations. That used x2c-TZVPPall on C and H, and the energies' basis on other atoms.", "energies": "Single points on those structures, each with a search for lower electronic states, in x2c-TZVPPall (quadruple zeta from K on) with added diffuse functions, and with no counterpoise correction. Open shells are unrestricted, and so is a singlet where that lowers it. Each species has the spin that is lowest in ωB97M-V, which is the main method. ωB97M(2) is a double hybrid.", "CCSD(T)": "On restricted Hartree–Fock orbitals, in x2c-TZVPPall, plus MP2's change on going to x2c-QZVPPall with added diffuse functions. Hf to Hg instead have cc-pwCVTZ-PP and cc-pwCVQZ-PP, with core potentials. The valence is correlated, with any shells just under it, and the rest is frozen. It isn't extrapolated to a complete basis.", "thermal_terms": "An ideal gas at 1 bar, of rigid rotors with PBE0-D3(BJ)'s unscaled harmonic vibrations. The entropy of modes under about 100 cm⁻¹ is damped by Grimme's formula. Only one conformer counts, so entropies and free energies of floppy molecules are rough. All the methods share these terms, and the spin–orbit shift.", "charges_and_bond_orders": "Intrinsic charges and spin populations come from the DFT code's own form of intrinsic atomic orbitals, and bond orders are Wiberg–Mayer indices in similar orbitals.", "spin_orbit_coupling": "Only degenerate radicals' first-order lowering is counted, from their PBE0 orbitals, or for a free atom from the DFT code's built-in PBE atom."}, "check_against_measurements": "This kind of step is unchecked, as the check had no such case. On 16 measured enthalpies of reductive elimination (of H2, CH4, SiH4 or a halogen, mostly from groups 13 and 14), ωB97M-V is off by a mean of 11 kJ/mol (3.7%), and passes the marks that were set beforehand.", "check_of_the_search": "Of 139 random reactions that were searched again, with 2.5 times the effort and other random starts, 0 of 263 species and 2 of 32 saddles came out over 4 kJ/mol lower. The largest fall in a barrier was 41 kJ/mol (13%). The reaction enthalpies moved by a mean of 0.1 kJ/mol (0.04%). That leaves out 1 whose repeat hadn't ended.", "products_less_reactants": {"enthalpy_at_298_K_kJ_per_mol": {"ωB97M-V": 99.3, "PBE0-D3(BJ)": 111.2, "r²SCAN-D4": 103.8, "ωB97M(2)": 101.1, "CCSD(T)": 96.4}, "agreement": "The 5 values agree on its sign. They span 15 kJ/mol, or 15% of ωB97M-V's.", "its_parts_kJ_per_mol": {"ωB97M-V electronic energy": 115.6, "spin–orbit shift": 0.0, "PBE0-D3(BJ) zero-point energy": -20.1, "heating to 298 K": 3.8}, "PBE0-D3(BJ)_entropy_at_298_K_J_per_mol_K": 129, "ωB97M-V_Gibbs_energy_at_1_bar_kJ_per_mol": {"298 K": 61, "500 K": 35, "700 K": 9}, "D3(BJ)_dispersion's_part_of_PBE0's_value_kJ_per_mol": 6.4}, "barrier": {"path": "One step, in the reactant's spin, in which a hydrogen moves from the ligand's β carbon to the centre, through a four-membered ring. No other mechanism was searched, and one may be faster.", "search": "It's the lowest found in 16 tries with the learned potential OrbMol-v2, refined in PBE0-D3(BJ). It was followed downhill to both sides in PBE0-D3(BJ) too.", "check_against_measurements": "This reaction counts as unchecked, as the check had too few cases like it. A check on 9 measured activation energies (of β-hydride elimination from alkyls of B, Al and Ga, and of the decay of SiH4, Si2H6 and GeH4) missed its marks, as only 5 gave a saddle in PBE0. With ωB97M-V added for such saddles, 9 of the same cases give one, and ωB97M-V is off by a mean of 10 kJ/mol (6.3%), and most on Si2H6, whose saddle lies under its products. Its changes between like molecules are 83% off, and too few are clear for a verdict.", "from_the_separate_reactants_to_the_saddle_without_tunnelling": {"enthalpy_at_298_K_kJ_per_mol": {"ωB97M-V": 343.9, "PBE0-D3(BJ)": 335.0, "r²SCAN-D4": 326.0, "ωB97M(2)": 351.4, "CCSD(T)": 349.2}, "agreement": "The 5 values agree on its sign. They span 25 kJ/mol, or 7% of ωB97M-V's.", "its_parts_kJ_per_mol": {"ωB97M-V electronic energy": 364.6, "spin–orbit shift": 0.0, "PBE0-D3(BJ) zero-point energy": -19.7, "heating to 298 K": -0.9}, "PBE0-D3(BJ)_entropy_at_298_K_J_per_mol_K": -9, "ωB97M-V_Gibbs_energy_at_1_bar_kJ_per_mol": {"298 K": 347, "500 K": 348, "700 K": 349}, "D3(BJ)_dispersion's_part_of_PBE0's_value_kJ_per_mol": -1.7}, "saddle_in_PBE0-D3(BJ)": {"imaginary_wavenumber_cm⁻¹": 1000, "breaking": [{"bond": "C–H", "length_Å": 2.017, "order": 0.26}, {"bond": "Ge–N", "length_Å": 1.949, "order": 0.62}], "forming": [{"bond": "Ge–H", "length_Å": 1.947, "order": 0.39}], "moving_hydrogen's_intrinsic_charge_e": -0.32, "centre's_intrinsic_charge_e": 0.55, "atoms_Å": "Ge 0.000 0.000 0.000; H 0.191 -0.291 -1.499; H -0.512 1.339 0.519; H 1.494 -0.060 0.504; C -1.633 -1.951 0.891; N -0.543 -1.361 1.285; H -2.300 -2.419 1.616; H -1.901 -0.324 -0.271; H -1.790 -2.203 -0.142; H -0.289 -1.378 2.261"}}, "rates": {"method": "Transition-state theory for this one path, with no tunnelling or recrossing. It's capped where the step or its reverse would outrun the collisions of hard spheres 5 Å across. It's the forward rate alone, in the high-pressure limit, so a small molecule at a reactor's pressure can be far slower, and a surface far faster. The rates aren't checked against measurements, and an error of 10 kJ/mol changes one 8-fold at 300 °C. The methods share their entropies, whose error can be tenfold too, and isn't in the spread.", "200 °C": {"log10_of_the_rate_per_s": {"ωB97M-V": -25.4, "PBE0-D3(BJ)": -24.4, "r²SCAN-D4": -23.4, "ωB97M(2)": -26.2, "CCSD(T)": -26.0}, "spread_across_methods_in_powers_of_ten": 2.8, "in_ωB97M-V": {"set_by": "the saddle", "ΔH_kJ_per_mol": 344, "log10_of_the_prefactor_of_exp(−ΔH/RT)_per_s": 12.6}}, "300 °C": {"log10_of_the_rate_per_s": {"ωB97M-V": -18.7, "PBE0-D3(BJ)": -17.9, "r²SCAN-D4": -17.1, "ωB97M(2)": -19.4, "CCSD(T)": -19.2}, "spread_across_methods_in_powers_of_ten": 2.3, "in_ωB97M-V": {"set_by": "the saddle", "ΔH_kJ_per_mol": 344, "log10_of_the_prefactor_of_exp(−ΔH/RT)_per_s": 12.7}}, "400 °C": {"log10_of_the_rate_per_s": {"ωB97M-V": -13.9, "PBE0-D3(BJ)": -13.3, "r²SCAN-D4": -12.6, "ωB97M(2)": -14.5, "CCSD(T)": -14.4}, "spread_across_methods_in_powers_of_ten": 2.0, "in_ωB97M-V": {"set_by": "the saddle", "ΔH_kJ_per_mol": 345, "log10_of_the_prefactor_of_exp(−ΔH/RT)_per_s": 12.8}}}, "species": [{"species": "GeH3(NHMe)", "name": "(methylamino)germane", "formula": "CH7GeN", "spin": "singlet", "starts_relaxed": {"by the learned potential": 16, "by DFT, until clearly higher": 1}, "in_PBE0-D3(BJ)": {"bonds_to_the_centre": [{"ligand": "H", "count": 2, "distances_Å": {"Ge–H": 1.528}, "bond_order": 0.95, "relaxed_force_constant_N_per_m": 269, "ligand's_intrinsic_charge_e": -0.1}, {"ligand": "H", "count": 1, "distances_Å": {"Ge–H": 1.54}, "bond_order": 0.91, "relaxed_force_constant_N_per_m": 252, "ligand's_intrinsic_charge_e": -0.13}, {"ligand": "NHMe", "count": 1, "distances_Å": {"Ge–N": 1.834}, "bond_order": 0.91, "relaxed_force_constant_N_per_m": 323, "ligand's_intrinsic_charge_e": -0.32}], "angles_degrees": {"H–Ge–H": [109, 110, 112], "H–Ge–N": [107, 113]}, "centre's_charge_e": {"intrinsic": 0.63, "Bader": 1.6}, "dipole_moment_D": 0.85, "highest_filled_level_eV": -6.68, "orbital_gap_eV": 6.43, "zero_point_energy_kJ_per_mol": 203.1, "entropy_at_298_K_J_per_mol_K": 315, "strongest_harmonic_infrared_bands_[cm⁻¹,km/mol]": [[533, 90], [849, 119], [2085, 165], [2152, 86], [2164, 128]], "atoms_Å": "Ge 0.000 0.000 0.000; H -0.026 -0.106 -1.524; H -0.888 1.185 0.423; H 1.418 0.206 0.525; C -1.962 -1.986 0.352; N -0.594 -1.608 0.652; H -2.726 -1.344 0.812; H -2.119 -1.959 -0.729; H -2.149 -3.013 0.675; H -0.379 -1.733 1.630"}}, {"species": "GeH4", "name": "germane", "formula": "H4Ge", "spin": "singlet", "starts_relaxed": {"by the learned potential": 16, "by DFT, until clearly higher": 3}, "in_PBE0-D3(BJ)": {"bonds_to_the_centre": [{"ligand": "H", "count": 4, "distances_Å": {"Ge–H": 1.525}, "bond_order": 0.98, "relaxed_force_constant_N_per_m": 272, "ligand's_intrinsic_charge_e": -0.08}], "angles_degrees": {"H–Ge–H": [109, 110]}, "centre's_charge_e": {"intrinsic": 0.33, "Bader": 1.37}, "dipole_moment_D": 0.0, "highest_filled_level_eV": -9.63, "orbital_gap_eV": 9.37, "zero_point_energy_kJ_per_mol": 77.8, "entropy_at_298_K_J_per_mol_K": 217, "strongest_harmonic_infrared_bands_[cm⁻¹,km/mol]": [[822, 287], [2170, 375]], "atoms_Å": "Ge 0.000 0.000 0.000; H 1.116 -0.824 -0.632; H 0.448 1.453 0.119; H -0.317 -0.553 1.386; H -1.247 -0.076 -0.874"}}, {"species": "HN=CH2", "name": "methanimine", "formula": "CH3N", "smiles": "C=N", "spin": "singlet"}], "run_times": ["search over shapes, conformers and spins, with the learned potential OrbMol-v2, 3 runs (5 to 10 atoms): 16 to 33 s each on 4 vCPUs (AMD EPYC).", "PBE0-D3(BJ) relaxations and vibrations, in the DFT code, 3 runs (5 to 10 atoms): 30 to 108 s each on 4 vCPUs (AMD EPYC).", "single points in four functionals, with PBE0's charges and bond orders, in the DFT code, 4 runs (5 to 10 atoms): 11 to 138 s each on 4 vCPUs (AMD EPYC).", "CCSD(T) in a triple-zeta basis, and MP2 in a quadruple-zeta one, in the DFT code, 2 runs (10 atoms): 25 to 31 s each on 8 vCPUs (AMD EPYC).", "CCSD(T) in a triple-zeta basis, and MP2 in a quadruple-zeta one, in the DFT code, 2 runs (5 atoms): 5 to 10 s each on 4 vCPUs (AMD EPYC).", "search for the saddle point, with the learned potential OrbMol-v2 (10 atoms): 135 s on 4 vCPUs (AMD EPYC).", "PBE0-D3(BJ) saddle search and vibrations, in the DFT code (10 atoms): 220 s on 4 vCPUs (AMD EPYC)."]}